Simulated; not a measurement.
{"title": "As(CH₃)₃(g) → As(CH₃)₂* + CH₃*, at two bonded surface atoms (bare In and bare As) on InAs(110)", "sort": "dissociative adsorption", "process": "epitaxy on InAs from the vapour, or its doping, pretreatment or contamination", "equation": "As(CH₃)₃(g) → As(CH₃)₂* + CH₃*", "surface": "InAs(110): unreconstructed, and the face of cleavage rather than the usual one of growth. It is clean. The site is two bonded surface atoms (In and As), which are bare. In the equation, * marks a group on the surface.", "molecules": ["trimethylarsine"], "series": [{"series": "dissociative adsorption, as the reaction changes (crystal: InAs; face: (110); cover of the other sites: none; at two bonded surface atoms (bare In and bare As))", "what_changes": "the reaction", "here": "As(CH₃)₃(g) → As(CH₃)₂* + CH₃*"}, {"series": "dissociative adsorption, as the crystal changes (reaction: As(CH₃)₃(g) → As(CH₃)₂* + CH₃*; face: (110); cover of the other sites: none; site: two bonded surface atoms)", "what_changes": "the crystal", "here": "InAs, at two bonded surface atoms (bare In and bare As)"}], "method": {"slab": "The slab has 5 atomic layers, and was built at the bulk's r²SCAN+rVV10 lattice constants. Its lowest layer is held, as is the underside's ending of H. The top's reconstruction and cover were chosen, and weren't tested against others. For this record DFT relaxed all but the 24 held atoms of the slab's 72 (In₃₀As₃₀H₁₂), in a periodic cell of 12.90 by 12.17 Å at 90° (1.57 nm²) that is 27.5 Å high.", "dft": "Plane-wave PAW DFT in our DFT code, with a cutoff of 510 eV (around which the plane waves fade out), a 2×2 mesh of k-points shifted from Γ by 0.5 and 0.5 of a step, Gaussian smearing of 0.02 eV and a dipole correction. Each gas is one molecule in a box, at the same cutoff. Structures were converged on r²SCAN+rVV10's own forces, to 0.03 eV/Å unless a doubt says otherwise, by our optimiser, in which a learned potential only chooses the next point. Each energy is then a single point with a search for lower electronic states, magnetic ones included. The values in HSE06-D3(BJ), rev-vdW-DF2 and RPBE are such single points on r²SCAN+rVV10's structures, and not those methods' own minima or saddles. RPBE has no dispersion term, so can put a state that dispersion binds, as it does a large adsorbed molecule, far too high.", "search": "Paths were searched with the potential PET-MAD (PET-MAD-S 1.6, learned from r²SCAN without spin), with D3(BJ) added. From 2 choices of reacting atoms it relaxed 106 poses with the bonds half made, tried to climb from 16 of them to saddles, and drove the bonds from 10 other starts, and found 21 paths, repeats included. The choices were of these sorts: As(CH₃)₂ goes to the In atom and CH₃ to the As atom; As(CH₃)₂ goes to the As atom and CH₃ to the In atom. 4 of the lowest paths were then tried in DFT. The record gives one that runs downhill from the gas if there is one, and otherwise the lowest, preferring those without side reactions. Each saddle has a negative curvature in DFT, and was followed down on both sides. A lower path, or another reaction altogether, may exist. Any barrier between the gas and the path's start wasn't searched for in DFT.", "zero_point_terms": "They are harmonic, from the vibrations of 19 atoms at and around the reacting bonds, with all the others held. Each is for r²SCAN+rVV10's own states, and needn't suit a method whose value is between others.", "warnings": "The optimiser's points go through the program's interface for dynamics, which can warn of a trajectory's energy whenever the search jumps to an unrelated structure. A real change of electronic state at a given structure shows against its single point, and is then listed as a doubt."}, "known_errors": ["This sort of step missed our check against measurements. Against 3 measured activation energies of hydrides' and HCl's sticking on Si(001) and Ge(001), with zero-point terms added and the lowest of our mechanisms for each, r²SCAN+rVV10 was off by 0.33 eV on average (98% of their mean size), and too low in each. On the same structures the error was 0.26 eV (77%) in HSE06-D3(BJ), 0.21 eV (62%) in rev-vdW-DF2, 0.19 eV (57%) in RPBE. An apparent activation energy of sticking is only a rough measure of the saddle's energy from the gas.", "In 94 random steps of this kind, a second search with two to four times the tries found a path more than 0.1 eV lower, or one with no barrier, in 6, where barriers averaged 1.0 eV. Six slower ones hadn't ended, and neither search can find a mechanism that wasn't among its routes.", "On our structures, mostly of non-metals, VASP's single points repeated 133 of r²SCAN+rVV10's barriers to 0.008 eV on average (1% of their mean size), and 159 reaction energies to 0.012 eV (1%). A finer k-mesh moved such values by under 0.01 eV on average (under 1%), and by 0.17 eV at most.", "Energies are electronic ones, extrapolated to no smearing, with no zero-point, thermal or entropy terms and no spin–orbit coupling. They hold for this slab and coverage, and the slab's size wasn't varied for this case."], "doubts": ["Some of these results are doubtful; see the notes after them."], "reacting_bonds": {"site_and_mechanism": "As(CH₃)₂ goes to the As atom and CH₃ to the In atom", "bonds_to_form": ["As73–As4", "C74–In8"], "bonds_to_break": ["As73–C74"]}, "outcome": "One saddle was found on the path.", "values": [{"quantity": "barrier", "definition": "The energy of the saddle less that of the path's start.", "eV": {"r²SCAN+rVV10": 2.46, "HSE06-D3(BJ)": 2.71, "rev-vdW-DF2": 2.22, "RPBE": 2.34}, "agreement": "The slab's 3 methods with dispersion span 0.49 eV, or 20% of r²SCAN+rVV10's value.", "zero_point_term_to_add_eV": {"r²SCAN+rVV10": -0.1}}, {"quantity": "saddle's energy from the gas", "definition": "The energy of the saddle less that of the reactants apart. It's negative where the saddle lies below the gas's level.", "eV": {"r²SCAN+rVV10": 1.37, "HSE06-D3(BJ)": 1.4, "rev-vdW-DF2": 1.35, "RPBE": 2.17}, "agreement": "The slab's 3 methods with dispersion agree on the sign, and span 0.05 eV, or 4% of r²SCAN+rVV10's value. RPBE, without dispersion, has the same sign as r²SCAN+rVV10.", "zero_point_term_to_add_eV": {"r²SCAN+rVV10": -0.04}}, {"quantity": "reverse barrier", "definition": "The energy of the saddle less that of the path's end.", "eV": {"r²SCAN+rVV10": 2.2, "HSE06-D3(BJ)": 2.49, "rev-vdW-DF2": 2.02, "RPBE": 2.03}, "agreement": "The slab's 3 methods with dispersion span 0.47 eV, or 21% of r²SCAN+rVV10's value.", "zero_point_term_to_add_eV": {"r²SCAN+rVV10": -0.03}}, {"quantity": "adsorption energy", "definition": "The energy of the path's start less that of the reactants apart. It's negative where the gas binds, before it reacts. Only places near the reacting sites were searched.", "eV": {"r²SCAN+rVV10": -1.09, "HSE06-D3(BJ)": -1.3, "rev-vdW-DF2": -0.87, "RPBE": -0.17}, "agreement": "The slab's 3 methods with dispersion agree on the sign, and span 0.43 eV, or 39% of r²SCAN+rVV10's value. RPBE, without dispersion, has the same sign as r²SCAN+rVV10.", "zero_point_term_to_add_eV": {"r²SCAN+rVV10": 0.05}}, {"quantity": "reaction energy", "definition": "The energy of the path's end less that of the reactants apart. It's negative where the step releases energy. The product is the minimum in which this path ends, and may not be the lowest.", "eV": {"r²SCAN+rVV10": -0.82, "HSE06-D3(BJ)": -1.09, "rev-vdW-DF2": -0.67, "RPBE": 0.14}, "agreement": "The slab's 3 methods with dispersion agree on the sign, and span 0.42 eV, or 51% of r²SCAN+rVV10's value. RPBE, without dispersion, has the opposite sign to r²SCAN+rVV10.", "zero_point_term_to_add_eV": {"r²SCAN+rVV10": -0.01}}], "rate_constants": {"about": "log₁₀ of rates in s⁻¹ over one saddle at one site, by harmonic transition-state theory. Each takes its method's energies, and r²SCAN+rVV10's quantum vibrations of the atoms that the zero-point terms cover, with those under 50 cm⁻¹ raised to that. The spread is that of the methods with dispersion. It isn't the whole error, since tunnelling, other paths, anharmonic motion and the other atoms' entropy are left out. None is given where a barrier is too low for the theory, or from a molecule that the method binds by under 3kT. They haven't been checked against measurements, and aren't rates of growth or etching.", "tables": [{"of": "From the gas over the saddle. It's for a free site and an ideal gas at 1 Torr, and holds while adsorbed molecules mostly desorb again. None is given where they would mostly fill the site.", "rates": [{"celsius": 400, "log10_per_second": {"r²SCAN+rVV10": -8.8, "HSE06-D3(BJ)": -9.0, "rev-vdW-DF2": -8.6, "RPBE": -14.7}, "spread_in_decades": 0.4}, {"celsius": 550, "log10_per_second": {"r²SCAN+rVV10": -6.8, "HSE06-D3(BJ)": -6.9, "rev-vdW-DF2": -6.6, "RPBE": -11.6}, "spread_in_decades": 0.3}, {"celsius": 700, "log10_per_second": {"r²SCAN+rVV10": -5.3, "HSE06-D3(BJ)": -5.5, "rev-vdW-DF2": -5.2, "RPBE": -9.5}, "spread_in_decades": 0.3}]}, {"of": "From the path's start over the saddle. The molecule can desorb instead, so this doesn't rank gases by how readily they react.", "rates": [{"celsius": 400, "log10_per_second": {"r²SCAN+rVV10": -4.5, "HSE06-D3(BJ)": -6.3, "rev-vdW-DF2": -2.7, "RPBE": null}, "spread_in_decades": 3.6}, {"celsius": 550, "log10_per_second": {"r²SCAN+rVV10": -1.2, "HSE06-D3(BJ)": -2.7, "rev-vdW-DF2": 0.3, "RPBE": null}, "spread_in_decades": 3.0}, {"celsius": 700, "log10_per_second": {"r²SCAN+rVV10": 1.1, "HSE06-D3(BJ)": -0.2, "rev-vdW-DF2": 2.3, "RPBE": null}, "spread_in_decades": 2.5}]}, {"of": "Backwards from the path's end over the saddle.", "rates": [{"celsius": 400, "log10_per_second": {"r²SCAN+rVV10": -3.6, "HSE06-D3(BJ)": -5.8, "rev-vdW-DF2": -2.3, "RPBE": -2.3}, "spread_in_decades": 3.5}, {"celsius": 550, "log10_per_second": {"r²SCAN+rVV10": -0.6, "HSE06-D3(BJ)": -2.4, "rev-vdW-DF2": 0.5, "RPBE": 0.5}, "spread_in_decades": 2.9}, {"celsius": 700, "log10_per_second": {"r²SCAN+rVV10": 1.5, "HSE06-D3(BJ)": 0.0, "rev-vdW-DF2": 2.4, "RPBE": 2.4}, "spread_in_decades": 2.4}]}]}, "states": {"about": "All of these are r²SCAN+rVV10's, unless a key names another method. An atom's number is its place in the cell, and a bonded neighbour is any atom within about 1.3 times the sum of the covalent radii, which at a saddle can be a mere contact. Energies count from the surface before the step, with any arriving gas far away. An imaginary wavenumber is from DFT's curvature along a direction that the optimiser's model gave, so its size is a lower limit. Atoms' moments are Hirshfeld's. A slab's gap and edges are those of the whole thin slab at its k-points, surface states and underside included, so they aren't the material's own. Those points omit Γ, so they can overstate even the slab's gap, and serve only to compare states. Where a molecule has no bound empty level, its LUMO is a state of its box. The dipole is the whole cell's, and is positive where its positive end is on top.", "in_order": [{"state": "the surface before the step", "is": "a minimum", "bonded_neighbours_Å": {"As4": "In7 2.61, In8 2.61, In16 2.65", "In8": "As20 2.60, As5 2.61, As4 2.61"}, "bader_charges_e": {"As4": -0.68, "In8": 0.74}, "gap_eV": {"r²SCAN+rVV10": 1.79, "HSE06-D3(BJ)": 2.13}, "band_edges_from_the_vacuum_eV": {"r²SCAN+rVV10": {"highest_filled": -5.36, "lowest_empty": -3.57}, "HSE06-D3(BJ)": {"highest_filled": -5.51, "lowest_empty": -3.38}}, "dipole_e_Å": 0.12}, {"state": "the arriving gas", "is": "a molecule of AsC₃H₉", "lengths_Å": {"As73–C74": 1.97}, "bonded_neighbours_Å": {"As73": "C74 1.97, C78 1.97, C82 1.97", "C74": "H75 1.09, H77 1.09, H76 1.09, As73 1.97"}, "bader_charges_e": {"As73": 0.88, "C74": -0.3}, "homo_lumo_gap_eV": {"r²SCAN+rVV10": 5.57, "HSE06-D3(BJ)": 5.7}}, {"state": "the path's start", "is": "a minimum", "energy_eV": -1.09, "lengths_Å": {"As73–As4": 3.79, "C74–In8": 4.07, "As73–C74": 1.95}, "bonded_neighbours_Å": {"As4": "In8 2.60, In16 2.62, In7 2.65", "In8": "As4 2.60, As5 2.61, As20 2.61", "As73": "C82 1.94, C78 1.95, C74 1.95, In7 2.79", "C74": "H77 1.09, H75 1.09, H76 1.09, As73 1.95"}, "bader_charges_e": {"As4": -0.74, "In8": 0.73, "As73": 0.86, "C74": -0.33, "sum over the atoms from the gas": 0.17}, "gap_eV": {"r²SCAN+rVV10": 1.82, "HSE06-D3(BJ)": 2.16}, "dipole_e_Å": 0.77, "other_bonds_since_the_reactants": "In7–As73 formed"}, {"state": "the saddle", "is": "a saddle", "energy_eV": 1.37, "lengths_Å": {"As73–As4": 3.38, "C74–In8": 2.25, "As73–C74": 3.05}, "angles_deg": {"C74–As73–As4": 64, "As73–C74–In8": 111}, "imaginary_wavenumber_per_cm": 107, "bonded_neighbours_Å": {"As4": "In16 2.65, In7 2.67, In8 2.69", "In8": "C74 2.25, As5 2.64, As20 2.66, As4 2.69", "As73": "C78 1.94, C82 1.96, In7 2.83", "C74": "H76 1.09, H77 1.09, H75 1.09, In8 2.25"}, "bader_charges_e": {"As4": -0.7, "In8": 0.89, "As73": 0.64, "C74": -0.34, "sum over the atoms from the gas": -0.09}, "moments_muB": {"cell": 0.0, "As73": 0.28, "As4": -0.11}, "gap_eV": {"r²SCAN+rVV10": 0.29, "HSE06-D3(BJ)": 0.55}, "dipole_e_Å": 0.75, "other_bonds_since_the_reactants": "In7–As73 formed"}, {"state": "the path's end", "is": "a minimum", "energy_eV": -0.82, "lengths_Å": {"As73–As4": 2.45, "C74–In8": 2.17, "As73–C74": 5.24}, "bonded_neighbours_Å": {"As4": "As73 2.45, In7 2.62, In16 2.65, In8 2.80", "In8": "C74 2.17, As5 2.63, As20 2.67, As4 2.80", "As73": "C82 1.97, C78 1.97, As4 2.45", "C74": "H75 1.09, H77 1.09, H76 1.09, In8 2.17"}, "bader_charges_e": {"As4": -0.63, "In8": 0.95, "As73": 0.6, "C74": -0.37, "sum over the atoms from the gas": -0.28}, "gap_eV": {"r²SCAN+rVV10": 1.83, "HSE06-D3(BJ)": 2.18}, "dipole_e_Å": 0.42}]}, "structures": {"about": "Positions in Å of the reacting groups and the atoms that hold them, with the vacuum along +z. The slab is periodic in its plane, so two bonded atoms may be printed a cell apart. The minima and saddles are r²SCAN+rVV10's.", "the path's start": "As4 2.16 4.21 16.24; As5 6.46 4.25 16.28; In7 0.03 5.71 15.78; In8 4.30 5.51 15.55; In16 2.14 2.96 13.94; As20 4.29 7.51 13.88; As73 0.46 6.94 18.25; C74 2.34 7.17 18.70; H75 2.79 7.89 18.02; H76 2.42 7.53 19.73; H77 2.84 6.21 18.61; C78 -0.05 5.58 19.55; H79 -1.13 5.44 19.50; H80 0.44 4.65 19.29; H81 0.23 5.90 20.55; C82 -0.32 8.54 19.04; H83 -1.40 8.51 18.92; H84 -0.04 8.58 20.09; H85 0.07 9.41 18.51", "the saddle": "As4 2.13 4.18 16.25; As5 6.47 4.22 16.32; In7 -0.04 5.55 15.53; In8 4.32 5.71 15.95; In16 2.15 3.00 13.88; As20 4.31 7.42 13.91; As73 0.60 6.56 18.10; C74 3.61 6.91 17.70; H75 2.77 7.36 17.16; H76 4.21 7.68 18.19; H77 3.31 6.11 18.38; C78 0.47 5.13 19.41; H79 -0.30 5.41 20.14; H80 0.19 4.21 18.90; H81 1.42 5.00 19.92; C82 0.94 8.06 19.31; H83 -0.01 8.30 19.78; H84 1.67 7.77 20.07; H85 1.30 8.91 18.73", "the path's end": "As4 2.16 4.47 15.91; As5 6.46 4.20 16.32; In7 -0.18 5.58 15.50; In8 4.51 5.97 16.20; In16 2.16 2.93 13.76; As20 4.30 7.41 13.96; As73 1.61 2.64 17.43; C74 4.16 7.18 17.96; H75 3.13 7.54 17.96; H76 4.84 8.03 17.95; H77 4.34 6.59 18.86; C78 3.45 2.24 18.01; H79 3.42 1.43 18.74; H80 4.04 1.94 17.15; H81 3.92 3.12 18.46; C82 1.07 3.69 19.01; H83 1.01 3.02 19.86; H84 1.80 4.47 19.21; H85 0.09 4.13 18.82"}, "notes_on_the_results": {"doubts": ["Another proposed path, which might be lower, came to nothing in DFT. A fragment took another site first."]}, "run_times": ["relaxations with the learned potential PET-MAD and D3(BJ) (72 atoms): 22 s on 8 vCPUs (AMD EPYC).", "search for the step's paths with the learned potential PET-MAD and D3(BJ) (85 atoms): 2,041 s on 16 vCPUs (AMD EPYC).", "r²SCAN+rVV10 relaxation in our DFT code, with the learned potential PET-MAD choosing the steps, 2 runs (72 to 85 atoms): 62 to 188 s each on 16 vCPUs (AMD EPYC, Intel Xeon).", "r²SCAN+rVV10 single point in our DFT code, with a search for lower electronic states, 8 runs (72 to 85 atoms): 103 to 810 s each on 16 vCPUs (AMD EPYC, AMD EPYC 9755, Intel Xeon, Intel Xeon 6975P-C, Intel Xeon Platinum 8488C).", "r²SCAN+rVV10 relaxation of a molecule in our DFT code, with the learned potential PET-MAD choosing the steps (13 atoms): 40 s on 8 vCPUs (AMD EPYC).", "r²SCAN+rVV10 single point of a molecule in our DFT code, with a search for lower electronic states (13 atoms): 23 s on 8 vCPUs (AMD EPYC).", "r²SCAN+rVV10 search for saddles and their ends in our DFT code, with the learned potential PET-MAD choosing the steps, 2 runs (85 atoms): 7,486 to 22,183 s each on 16 vCPUs (Intel Xeon).", "rev-vdW-DF2 single point of a molecule in our DFT code, with a search for lower electronic states (13 atoms): 28 s on 8 vCPUs (Intel Xeon).", "RPBE single point of a molecule in our DFT code, with a search for lower electronic states (13 atoms): 28 s on 8 vCPUs (Intel Xeon).", "HSE06-D3(BJ) single point of a molecule in our DFT code, with a search for lower electronic states (13 atoms): 36 s on 8 vCPUs (Intel Xeon).", "rev-vdW-DF2 single point in our DFT code, with a search for lower electronic states (72 atoms): 68 s on 16 vCPUs (AMD EPYC).", "RPBE single point in our DFT code, with a search for lower electronic states (72 atoms): 62 s on 16 vCPUs (AMD EPYC).", "HSE06-D3(BJ) single point in our DFT code, with a search for lower electronic states (72 atoms): 30 s on one H200.", "rev-vdW-DF2 single points on 3 structures in our DFT code, with a search for lower electronic states (85 atoms): 560 s on 16 vCPUs (Intel Xeon).", "RPBE single points on 3 structures in our DFT code, with a search for lower electronic states (85 atoms): 711 s on 16 vCPUs (Intel Xeon).", "HSE06-D3(BJ) single points on 3 structures in our DFT code, with a search for lower electronic states (85 atoms): 124 s on one H100.", "r²SCAN+rVV10 force constants by finite differences in our DFT code, 4 runs (72 to 85 atoms): 476 to 5,724 s each on 16 vCPUs (AMD EPYC, AMD EPYC 9755, Intel Xeon).", "r²SCAN+rVV10 force constants by finite differences in our DFT code (13 atoms): 322 s on 8 vCPUs (Intel Xeon)."]}